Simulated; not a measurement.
{"formula": "Ga4BiAs3", "space_group": "Amm2", "property": "optical response and colour of a metal", "method": {"name": "r²SCAN+rVV10", "program": "dft", "known_error": "In our tests on 21 metals, its reflectance near 633 nm missed the measured one by 4 percentage points in the median, but by 19 to 28 in copper, TiN and AuAl₂, and in an earlier test by 38 in VN."}, "notes": ["The spectrum is that of independent particles, without local fields or spin–orbit coupling. The free electrons' damping isn't calculated, but taken as 0.1 eV. The transitions between bands are smeared by 0.1 eV, and their lifetimes, which would smooth peaks and dips, are left out.", "A reflectance is a flat surface's at normal incidence, and the colour is that of its mirror reflection in daylight. They and ε are means over polarisations. The film is free-standing and has that mean ε, and the sunlight is AM1.5G. The sphere is far smaller than the wavelength, and a value for a range is a mean over photon energy."], "caution": "Some of these results are doubtful; see the notes after them.", "structure": {"cell": {"a": 4.104, "b": 8.231, "c": 11.665}, "sites": [["Ga", "2a", 0, 0, 0], ["Ga", "2a", 0, 0, 0.4841], ["Ga", "4e", 0.5, 0.2371, 0.2298], ["Bi", "2b", 0.5, 0, 0.8603], ["As", "2b", 0.5, 0, 0.3599], ["As", "4d", 0, 0.2495, 0.6109]], "relaxed_in": "r²SCAN+rVV10", "starting_structure": "a calculated one from the Alexandria database"}, "values": {"unscreened_plasma_energy_of_free_electrons_eV": null, "polarisation_of_plasmon_and_onset": "none, as they are those of the mean ε", "lowest_plasmon_eV": null, "interband_onset_eV": null, "reflectance_percent": {"450 nm": 41, "550 nm": 41, "633 nm": 42, "650 nm": 42}, "permittivity_at_633_nm": {"ε1": 17, "ε2": 10}, "interband_ε2": {"0.5 eV": 1.5, "0.75 eV": 2.0, "1 eV": 2.4, "1.25 eV": 2.9, "1.5 eV": 4.2, "2 eV": 11, "3 eV": 12, "5 eV": 12}, "colour_CIELAB": {"L*": 70, "a*": 1, "b*": 1, "C*": 1}, "sunlight_absorbed_by_an_opaque_piece_percent": 61, "daylight_through_a_10_nm_film_percent": 32, "width_of_hyperbolic_range_eV": 0.0, "absorption_of_a_small_sphere_in_water_um2_per_um3": {"400 to 700 nm": 7.1, "700 to 1350 nm": 1.3}, "mean_interband_ε2_from_800_to_2500_nm": 2.6}, "ground_state": {"method": "r²SCAN+rVV10", "program": "dft", "energy_above_hull_meV_per_atom": 61, "magnetic_order": "none"}, "notes_on_the_results": {"notes": ["In this method it is a semimetal, whose few free carriers depend on how the Fermi level is smeared. Their plasma energy comes out about 0.4 eV (0.5 along a, 0.3 along b and 0.4 along c), which is too rough to count as a value, and the plasmon gets none either.", "Up to 8 eV, the mean ε₂ of the transitions between bands has a local peak of 23 at 4.3 eV. It is already over 1 at 0.3 eV, the lowest energy that is looked at, so no onset is given.", "The absorption of a small sphere of it in water has no strong, clear peak between 0.5 and 5 eV, but rises to 44 μm² per μm³ by 5 eV. The sphere's plasmon needs ε₁ near −3.5 and a small ε₂.", "From 4.34 eV to 4.42 eV, ε₁ is negative for one polarisation and positive for another. But to count as hyperbolic it has to be larger in size than ε₂ in both, and no such range is 0.05 eV wide. Within that stretch it comes nearest at 4.37 eV, where ε is −0.31 + 24i along a, 1.3 + 21i along b and −1.3 + 23i along c.", "The remaining notes are on the crystal's structure and ground state.", "The ground state's bands, in r²SCAN+rVV10, touch or overlap only slightly, and that functional can close a real gap."]}, "run_times": {"this_property": ["r²SCAN+rVV10 single point with independent-particle optics (8 atoms, 324 k-points, 55 empty bands): 44 min on 4 vCPUs (AMD EPYC)."]}}